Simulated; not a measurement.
{"formula": "Sr4PtN", "space_group": "C2/c", "property": "orbital make-up of the electronic states", "method": {"name": "r²SCAN, with Löwdin's projections of the states", "program": "our DFT code", "known_error": "In our tests on 61 crystals, our DFT code and VASP agreed within 0.05 eV on a centre and 1 point on a share nine times in ten, but another choice of orbitals often changes a share by 10 to 60% of itself, and typically moves a centre by 0.1 eV, or by 0.3 for an early metal's d and 0.7 for a metal's p."}, "notes": ["Our DFT code projects the states on free atoms' orbitals, made orthogonal by Löwdin's method, and our own script averages over energy, so counts and shares are approximate.", "A shell's centre is the mean energy of the middle 80% of its filled states, over all its element's atoms, and its marks are the means around their 10% and 90% points. Its count includes its share of the bonds, so a formally empty shell has one too.", "What a shell has below the lowest energy that is counted, as in the 2s bands of N, O and F, is left out, so its count can be short.", "Energies are from the Fermi level, and states are counted down to −12 eV. A shell may have gaps between its marks, so its centre is a mean and needn't be a level. Weight in a distant band can pull a mark far out, and the centre too.", "Densities of states are of both spins, and are converged to about 5%, except beside narrow peaks and in dips. Those at the Fermi level are averaged over about 0.1 eV, so beside a steep edge they take in its tail.", "The rest of the states lies in shells that aren't named, such as most elements' outer s, or in no orbital, as between the atoms. Most metals' empty p shells aren't projected on, so their neighbours' counts and shares take in part of that weight.", "The empty d shell of Sr is projected on for the shares, and not for the counts.", "The d shell of Sr is wide enough to take in part of the neighbours' states, so its weight at the Fermi level can be too high.", "These states are calculated without spin–orbit coupling, which would split Pt 5d."], "values": {"filled_shells": {"Pt 5d": {"electrons_per_atom": 9.6, "centre_eV": -2.75, "lower_mark_eV": -2.9, "upper_mark_eV": -2.5}, "N 2p": {"electrons_per_atom": 4.8, "centre_eV": -2.0, "lower_mark_eV": -2.5, "upper_mark_eV": -1.3}}, "states_at_the_fermi_level_per_eV_per_atom": 0.48, "mean_states_per_eV_per_atom_in_ranges_from_the_fermi_level": {"−1.5 to 0 eV": 0.33, "−0.3 to 0 eV": 0.49, "0 to 0.3 eV": 0.4, "0 to 1.5 eV": 0.68}, "shares_at_the_fermi_level_percent": {"Sr 4d": 60, "N 2p": 9, "Pt 5d": 3, "the rest": 28}, "states_at_the_fermi_level_per_eV_per_atom_of_its_element": {"Sr 4d": 0.43, "Pt 5d": 0.081, "N 2p": 0.25}}, "structure": {"cell": {"a": 8.947, "b": 15.007, "c": 6.751, "beta": 126.89}, "sites": [["Sr", "8f", 0.1425, 0.1975, 0.1482], ["Sr", "8f", 0.2402, 0.0343, 0.7125], ["Pt", "4e", 0, 0.6283, 0.25], ["N", "4e", 0, 0.0728, 0.25]], "relaxed_in": "r²SCAN", "starting_structure": "a calculated one from the Alexandria database"}, "ground_state": {"method": "r²SCAN", "program": "our DFT code", "energy_above_hull_meV_per_atom": 108, "magnetic_order": "none"}, "notes_on_the_results": {"notes": ["Within 1.5 eV of the Fermi level the density of states, per eV and atom and averaged over about 0.1 eV, is highest (1.17) at +1.40 eV. Unaveraged, it is under 0.002, as in a gap or a very light band, from about −1.68 to −1.43 eV."]}, "run_times": {"this_property": ["Our DFT code, r²SCAN single point with density of states, 2 runs (12 atoms, 6×6×6 k-mesh, 11×11×11 k-mesh for the density of states): 51 to 92 s each on 16 vCPUs.", "Of these, the runs added for the analysis of the shells (methods run: r²SCAN) used 25 vCPU-minutes.", "Of these, the runs added for the analysis of the Fermi level (methods run: r²SCAN) used 14 vCPU-minutes.", "A calculation may also rest on runs that weren't added for it."]}}